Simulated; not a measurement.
{"formula": "GeO2", "space_group": "C2", "property": "orbital make-up of the electronic states", "method": {"name": "r²SCAN, with Löwdin's projections of the states", "program": "our DFT code", "known_error": "In our tests on 61 crystals, our DFT code and VASP agreed within 0.05 eV on a centre and 1 point on a share nine times in ten, but another choice of orbitals often changes a share by 10 to 60% of itself, and typically moves a centre by 0.1 eV, or by 0.3 for an early metal's d and 0.7 for a metal's p."}, "notes": ["Our DFT code projects the states on free atoms' orbitals, made orthogonal by Löwdin's method, and our own script averages over energy, so counts and shares are approximate.", "A shell's centre is the mean energy of the middle 80% of its filled states, over all its element's atoms, and its marks are the means around their 10% and 90% points. Its count includes its share of the bonds, so a formally empty shell has one too.", "What a shell has below the lowest energy that is counted, as in the 2s bands of N, O and F, is left out, so its count can be short.", "Energies are from the valence-band top, and states are counted down to −12 eV, or −17 for Ge 4s. A shell may have gaps between its marks, so its centre is a mean and needn't be a level. Weight in a distant band can pull a mark far out, and the centre too.", "The shares of the highest filled and the lowest empty state are means over any states that are degenerate with them. Those within 0.3 eV can differ, since a flatter band nearby can outweigh that state.", "The rest of the states lies in shells that aren't named, such as most elements' outer s, or in no orbital, as between the atoms.", "The remaining notes are on the crystal's structure and ground state.", "The gap in r²SCAN is typically 20 to 30% too narrow, by our tests."], "structure": {"cell": {"a": 7.479, "b": 8.606, "c": 7.035, "beta": 116.17}, "sites": [["Ge", "4c", 0.1035, 0, 0.3628], ["Ge", "4c", 0.2019, 0.6803, 0.2177], ["O", "2a", 0, 0.6043, 0], ["O", "2b", 0, 0.889, 0.5], ["O", "4c", 0.0788, 0.132, 0.8012], ["O", "4c", 0.188, 0.8836, 0.2187], ["O", "4c", 0.1976, 0.6047, 0.4466]], "relaxed_in": "r²SCAN", "starting_structure": "a calculated one from the Alexandria database"}, "values": {"filled_shells": {"Ge 4s": {"electrons_per_atom": 0.5, "centre_eV": -7.11, "lower_mark_eV": -8.4, "upper_mark_eV": -4.5}, "Ge 4p": {"electrons_per_atom": 0.9, "centre_eV": -3.72, "lower_mark_eV": -5.7, "upper_mark_eV": -1.6}, "O 2p": {"electrons_per_atom": 5.0, "centre_eV": -1.94, "lower_mark_eV": -5.7, "upper_mark_eV": -0.3}}, "shares_within_0.3_eV_of_the_valence_band_top_percent": {"O 2p": 98, "Ge 4p": 1, "the rest": 1}, "shares_within_0.3_eV_of_the_conduction_band_bottom_percent": {"Ge 4s": 57, "O 2p": 17, "Ge 4p": 4, "the rest": 22}, "shares_of_the_highest_filled_state_percent": {"O 2p": 98, "Ge 4p": 1, "the rest": 1}, "shares_of_the_lowest_empty_state_percent": {"Ge 4s": 60, "O 2p": 16, "Ge 4p": 2, "the rest": 22}}, "ground_state": {"method": "r²SCAN", "program": "our DFT code", "energy_above_hull_meV_per_atom": 130, "magnetic_order": "none"}, "notes_on_the_results": {"notes": ["The remaining notes are on the crystal's structure and ground state.", "The crystal lies 130 meV per atom above another structure of this formula, one from the Materials Project in space group P4_2/mnm."]}, "run_times": {"this_property": ["Our DFT code, r²SCAN single point with density of states (12 atoms, 100 k-points, 1,089-point k-mesh for the density of states): 72 s on 16 vCPUs (Intel Xeon)."]}}